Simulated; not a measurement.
{"formula": "Ce3W2N6", "space_group": "I4/mmm", "property": "Bader charges", "method": {"name": "r²SCAN, with Bader's analysis of the density", "program": "our DFT code", "known_error": "In our tests on over 100 crystals, our DFT code's and VASP's mean charges of an element differed by 0.01 e in the median, and by about 0.3 e at most, in perchlorates, where our DFT code's match a calculation with all the electrons."}, "notes": ["A Bader charge is not an oxidation state: in a salt it's usually smaller, and in an alloy it also counts how the atoms share the space.", "Our own script averages the atoms' charges, and gives any maximum of the density on a bond between two like atoms of a non-metal or metalloid to those atoms.", "Electrons between the atoms, as in an electride, count as an atom's unless the density has a maximum there.", "The values leave out spin–orbit coupling.", "The remaining notes are on the crystal's structure and ground state.", "r²SCAN leaves the 4f electron of trivalent Ce at the Fermi level, which can make an insulator a metal. A partly filled 4f shell has several states in r²SCAN, and a calculation can end in one that is up to 0.1 eV per atom above the lowest.", "r²SCAN can give a metal moments that are too large, or that the real one lacks, and can choose the wrong order."], "caution": "The crystal's structure or ground state is in some doubt; see the notes after the results.", "structure": {"cell": {"a": 3.971, "c": 19.449}, "sites": [["Ce", "2a", 0, 0, 0], ["Ce", "4e", 0, 0, 0.1818], ["W", "4e", 0, 0, 0.4025], ["N", "4e", 0, 0, 0.3012], ["N", "8g", 0, 0.5, 0.0873]], "relaxed_in": "r²SCAN", "starting_structure": "a calculated one, made by putting other elements into a structure from the Materials Project or the Crystallography Open Database and relaxing it with the learned potential PET-OMat"}, "values": {"mean_charges_e": {"Ce": 1.86, "W": 2.04, "N": -1.61}, "mean_basin_volumes_Å3": {"Ce": 17.7, "W": 12.2, "N": 12.7}}, "ground_state": {"method": "r²SCAN", "program": "our DFT code", "energy_above_hull_meV_per_atom": 0, "magnetic_order": "antiferromagnetic"}, "notes_on_the_results": {"notes": ["The remaining notes are on the crystal's structure and ground state.", "In its magnetic order, a distortion strains the crystal by up to 0.3% and shifts atoms by up to 0.04 Å, which is averaged out in the structure that is given.", "Spin–orbit coupling takes the ground state's density of states at the Fermi level from 0.45 to 0.54 per eV per atom."]}, "run_times": {"this_property": ["Our DFT code, r²SCAN single point with Bader charges (22 atoms, 400 k-points, spin-polarised): 5.2 min on 16 vCPUs (Intel Xeon)."]}}